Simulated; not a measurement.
{"formula": "BiAlS", "space_group": "C2/m", "property": "relaxed structure and formation energy", "method": {"name": "r²SCAN+rVV10", "program": "dft", "known_error": "On layered crystals in our tests, it missed measured formation enthalpies by 0.08 eV per atom and volumes by 1.9% on average. Its competing phases and elements may have used any of our builds. Put on one zero, their energies agreed within 0.13 meV per atom in nine of ten, but about one magnetic run in fifty ended in another state."}, "notes": ["DFT took every step of the relaxation. No distortion of lower symmetry was looked for, except any that an order of spins or orbitals brings, so the crystal may be unstable against one.", "The values with spin–orbit coupling rest on a further run, with no atom moved. All the others leave it out. In our tests on four compounds of Pb, formation energies lay 0.12 eV per atom below measured enthalpies on average without the coupling, and 0.03 below with it.", "The hull is built from a list of measured and predicted phases of these elements, in the same method. Most of those were relaxed by a learned potential and then loosely by DFT, which in a few left the potential's cell as it was.", "Without spin–orbit coupling, which lowers free atoms of Tl, Pb, Bi and Po, the cohesive energy is too high.", "The states at the Fermi level are averaged over about 0.1 eV.", "The formation energy is relative to rhombohedral Bi, fcc Al and orthorhombic S₈.", "Our list of phases has no other structure of this formula, so none was compared."], "values": {"formation_energy_eV_per_atom": -0.63, "energy_above_hull_meV_per_atom": 70, "cohesive_energy_eV_per_atom": 3.75, "band_gap_eV": 0.0, "states_at_fermi_level_per_eV_per_atom": 0.07, "unenhanced_sommerfeld_coefficient_mJ_per_K2_per_mol_of_atoms": 0.18, "density_g_per_cm3": 5.28, "volume_Å3_per_atom": 28.12, "magnetic_order": "none", "formation_energy_with_spin_orbit_eV_per_atom": -0.605, "band_gap_with_spin_orbit_eV": 0.0, "states_at_fermi_level_with_spin_orbit_per_eV_per_atom": 0.09, "dimensions_of_bonding": 2, "is_polar": false, "nearest_neighbours_Å": {"Al–S": 2.29, "Bi–Al": 2.71}, "neighbours": {"Bi": "1 Al at 2.71 Å and 1 Bi at 3.04 Å (Al–Bi–Bi 82°)", "Al": "3 S (2 at 2.29 and 1 at 2.35 Å) and 1 Bi at 2.71 Å [AlS₃Bi tetrahedron, angles 97 to 121°]", "S": "3 Al (2 at 2.29 and 1 at 2.35 Å)"}, "shortest_distances_of_other_pairs_Å": {"Al–Al": 3.06}, "lowest_mixture_of_other_formulas": [{"formula": "Al2S3", "space_group": "I4_1/amd", "share_of_atoms": 0.556, "formation_energy_eV_per_atom": -1.26, "structure_is_from": "the Materials Project"}, {"formula": "Bi", "share_of_atoms": 0.333}, {"formula": "Al", "share_of_atoms": 0.111}], "energy_above_that_mixture_meV_per_atom": 70}, "structure": {"cell": {"a": 16.747, "b": 3.425, "c": 6.035, "beta": 102.91}, "sites": [["Bi", "4i", 0.053, 0, 0.2397], ["Al", "4i", 0.1754, 0, 0.0127], ["S", "4i", 0.3112, 0, 0.2281]], "relaxed_in": "r²SCAN+rVV10", "before_relaxation": {"source": "a calculated one from the Alexandria database", "space_group": "P-1", "cell": {"a": 3.468, "b": 6.584, "c": 8.653, "alpha": 96.02, "beta": 101.5, "gamma": 103.92}, "sites": [["Bi", "2i", 0.1515, 0.2262, 0.0949], ["Al", "2i", 0.1827, 0.0141, 0.3519], ["S", "2i", 0.4031, 0.2121, 0.6129]]}}, "notes_on_the_results": {"notes": ["The crystal's relaxation began in space group P-1 with 6 atoms in the primitive cell, and ended within 0.03 Å of the higher symmetry of space group C2/m.", "Through its 3 S, Al shares edges with 2 Al, and corners with 2 Al (Al–S–Al 97°). That count leaves out Bi.", "The strongest bonds, judged by their lengths, form layers, and the shortest contact between those is Bi–S at 3.89 Å.", "No moments survive from a start with parallel spins."]}, "run_times": {"relaxation_and_ground_state": ["The learned potential PET-MAD, first guess at the structure, which DFT may not use (6 atoms): 11 s on 4 vCPUs (AMD EPYC).", "r²SCAN+rVV10 single point, 4 runs (6 atoms): from 10 s (64 k-points, spin-polarised) to 13 s (56 k-points, spin-polarised) on 4 vCPUs (AMD EPYC), summing to 46 s.", "r²SCAN+rVV10 single point, 2 runs (6 atoms, 200 k-points, spin-polarised, light settings): 7 to 9 s each on 16 vCPUs (AMD EPYC).", "r²SCAN+rVV10 relaxation, 7 runs (6 atoms): from 12 s (96 k-points, 10 steps) to 48 s (560 k-points, 11 steps) on 16 vCPUs (AMD EPYC), summing to 3.2 min.", "r²SCAN+rVV10 single point with band energies (6 atoms, 280 k-points, bands at 679 k-points): 13 s on 16 vCPUs (AMD EPYC).", "r²SCAN+rVV10 single point with density of states (6 atoms, 135 k-points, 1,080-point k-mesh for the density of states): 7 s on 16 vCPUs (AMD EPYC).", "r²SCAN+rVV10+SOC single point with density of states (6 atoms, 135 k-points, 1,080-point k-mesh for the density of states): 39 s on 16 vCPUs (AMD EPYC).", "Together these used 74 vCPU-minutes."]}}